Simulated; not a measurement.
{"material": "amorphous P₀.₇Ga₀.₃O₁.₈₉N₀.₂₁ on 4H-SiC", "family": "amorphous insulators on GaN and silicon carbide", "design": {"channel": "4H-SiC", "host": "P", "guest": "Ga", "share": 0.3, "nitrogen": 0.1}, "what": "one periodic stack of amorphous P₀.₇Ga₀.₃O₁.₈₉N₀.₂₁ and 4H-SiC(0001), with two interfaces", "formula": "Ga10C120H24N8O75P24Si120", "method": "Quenched from the melt with the learned potential PET-MAD, and partly relaxed in r²SCAN with the channel's inner planes held. The barriers use this stack's line-up, HSE06 edges for the channel, and dielectric-dependent PBE0 edges for the vibrating glass. The channel is two mirrored halves, whose backs are capped with hydrogen and face each other across a gap.", "check_against_measurements": {"summary": "Barriers for holes were compared with 18 photoemission values from three groups, mostly of simple oxides on GaN. A change of insulator within one group's values was 0.63 eV off, against 1.03 eV for predicting no change, but among the metal oxides alone it was hardly better than predicting no change. Barriers for electrons failed the same check (1.6 eV off, no better than no change), and oxynitrides, the interface's own dipole and the other properties are unchecked.", "properties": {"barrier for holes": {"bar": "missed, with an error in a change of 0.63 eV, where 0.5 was allowed and predicting no change gives 1.03", "least_change_taken_as_resolved": "0.65 eV"}}, "failed": {"barrier for electrons": "an error in a change of 1.63 eV, against a bar of 0.50 and 1.60 for predicting no change"}}, "known_limit": "Against 12 measured cases on GaN and SiC, ten of this method's conduction edges were within about 0.8 eV, as often high as low. MgO's was about 3 eV too low, and that of an oxide of Al and Ti 1.5 eV too high. So a change in the barrier for electrons between insulators was no better than predicting none.", "caveats": ["By our own rule, a cell is partly crystallised if its cations' strongest Bragg peak is over half a perfect crystal's. Glassy ones have 0.15 to 0.4 of it, and some lie between.", "The hybrid's gaps of these glasses can miss those of real films by about 2 eV either way. Silica's is 9.9 eV against a measured 8.9 (Afanas'ev and Stesmans, 2000), and MgO's barriers on GaN are 2.3 eV for holes and 0.1 for electrons, against a measured 1.2 and 2.8 (Supardan and colleagues, 2019)."], "quench_ps": 13.8, "partly_crystallised": false, "strongest_bragg_peak_of_the_cations": 0.254, "barriers_ev": {"electrons": 3.199, "holes": 1.611}, "r2scan_gap_at_one_k_point_ev": 1.474, "largest_force_left_ev_angstrom": 0.437, "structure_from_learned_potential": {"lattice_angstrom": [[9.228, 5.328, 0.0], [-9.228, 5.328, 0.0], [0.0, 0.0, 49.824]], "sites_fractional": [["Si", 0.9978, 0.5014, 0.5487], ["Si", 0.1637, 0.8306, 0.5491], ["Si", 0.0085, 0.0059, 0.5513], ["Si", 0.175, 0.341, 0.5507], ["Si", 0.3401, 0.6836, 0.5511], ["Si", 0.335, 0.1766, 0.5521], ["Si", 0.5013, 0.5033, 0.5489], ["Si", 0.6676, 0.8386, 0.5485], ["Si", 0.5078, 0.0108, 0.5471], ["Si", 0.6725, 0.3421, 0.5489], ["Si", 0.8362, 0.6682, 0.5482], ["Si", 0.8363, 0.1707, 0.5524], ["C", 0.169, 0.6677, 0.5376], ["C", 0.3331, 0.0044, 0.5395], ["C", 0.1707, 0.1737, 0.5372], ["C", 0.3375, 0.512, 0.5381], ["C", 0.5028, 0.8404, 0.5359], ["C", 0.5024, 0.3365, 0.5374], ["C", 0.6689, 0.671, 0.5379], ["C", 0.8376, 0.0043, 0.5387], ["C", 0.674, 0.1762, 0.5369], ["C", 0.8359, 0.504, 0.5351], ["C", 0.0018, 0.8362, 0.5371], ["C", 0.0039, 0.3361, 0.539], ["Si", 0.1674, 0.6663, 0.4993], ["Si", 0.3326, 0.0013, 0.5], ["Si", 0.1673, 0.168, 0.4998], ["Si", 0.3336, 0.5024, 0.4998], ["Si", 0.4999, 0.8336, 0.4987], ["Si", 0.4998, 0.3332, 0.4995], ["Si", 0.6669, 0.6672, 0.4993], ["Si", 0.8345, 0.0014, 0.5001], ["Si", 0.6687, 0.1688, 0.4992], ["Si", 0.8335, 0.5003, 0.4984], ["Si", 0.0004, 0.8339, 0.4993], ["Si", 0.0005, 0.333, 0.5001], ["C", 0.1667, 0.5, 0.487], ["C", 0.3333, 0.8333, 0.487], ["C", 0.1667, 1.0, 0.487], ["C", 0.3333, 0.3333, 0.487], ["C", 0.5, 0.6667, 0.487], ["C", 0.5, 0.1667, 0.487], ["C", 0.6667, 0.5, 0.487], ["C", 0.8333, 0.8333, 0.487], ["C", 0.6667, 1.0, 0.487], ["C", 0.8333, 0.3333, 0.487], ["C", 0.0, 0.6667, 0.487], ["C", 0.0, 0.1667, 0.487], ["Si", 0.1667, 0.5, 0.4489], ["Si", 0.3333, 0.8333, 0.4489], ["Si", 0.1667, 1.0, 0.4489], ["Si", 0.3333, 0.3333, 0.4489], ["Si", 0.5, 0.6667, 0.4489], ["Si", 0.5, 0.1667, 0.4489], ["Si", 0.6667, 0.5, 0.4489], ["Si", 0.8333, 0.8333, 0.4489], ["Si", 0.6667, 1.0, 0.4489], ["Si", 0.8333, 0.3333, 0.4489], ["Si", 0.0, 0.6667, 0.4489], ["Si", 0.0, 0.1667, 0.4489], ["C", 0.1667, 0.6667, 0.4363], ["C", 0.3333, 0.0, 0.4363], ["C", 0.1667, 0.1667, 0.4363], ["C", 0.3333, 0.5, 0.4363], ["C", 0.5, 0.8333, 0.4363], ["C", 0.5, 0.3333, 0.4363], ["C", 0.6667, 0.6667, 0.4363], ["C", 0.8333, 0.0, 0.4363], ["C", 0.6667, 0.1667, 0.4363], ["C", 0.8333, 0.5, 0.4363], ["C", 0.0, 0.8333, 0.4363], ["C", 0.0, 0.3333, 0.4363], ["Si", 0.1667, 0.6667, 0.3984], ["Si", 0.3333, 0.0, 0.3984], ["Si", 0.1667, 0.1667, 0.3984], ["Si", 0.3333, 0.5, 0.3984], ["Si", 0.5, 0.8333, 0.3984], ["Si", 0.5, 0.3333, 0.3984], ["Si", 0.6667, 0.6667, 0.3984], ["Si", 0.8333, 0.0, 0.3984], ["Si", 0.6667, 0.1667, 0.3984], ["Si", 0.8333, 0.5, 0.3984], ["Si", 0.0, 0.8333, 0.3984], ["Si", 0.0, 0.3333, 0.3984], ["C", 1.0, 0.5, 0.3859], ["C", 0.1667, 0.8333, 0.3859], ["C", 0.0, 0.0, 0.3859], ["C", 0.1667, 0.3333, 0.3859], ["C", 0.3333, 0.6667, 0.3859], ["C", 0.3333, 0.1667, 0.3859], ["C", 0.5, 0.5, 0.3859], ["C", 0.6667, 0.8333, 0.3859], ["C", 0.5, 1.0, 0.3859], ["C", 0.6667, 0.3333, 0.3859], ["C", 0.8333, 0.6667, 0.3859], ["C", 0.8333, 0.1667, 0.3859], ["Si", 1.0, 0.5, 0.3479], ["Si", 0.1667, 0.8333, 0.3479], ["Si", 0.0, 0.0, 0.3479], ["Si", 0.1667, 0.3333, 0.3479], ["Si", 0.3333, 0.6667, 0.3479], ["Si", 0.3333, 0.1667, 0.3479], ["Si", 0.5, 0.5, 0.3479], ["Si", 0.6667, 0.8333, 0.3479], ["Si", 0.5, 1.0, 0.3479], ["Si", 0.6667, 0.3333, 0.3479], ["Si", 0.8333, 0.6667, 0.3479], ["Si", 0.8333, 0.1667, 0.3479], ["C", 0.1667, 0.6667, 0.3352], ["C", 0.3333, 0.0, 0.3352], ["C", 0.1667, 0.1667, 0.3352], ["C", 0.3333, 0.5, 0.3352], ["C", 0.5, 0.8333, 0.3352], ["C", 0.5, 0.3333, 0.3352], ["C", 0.6667, 0.6667, 0.3352], ["C", 0.8333, 0.0, 0.3352], ["C", 0.6667, 0.1667, 0.3352], ["C", 0.8333, 0.5, 0.3352], ["C", 0.0, 0.8333, 0.3352], ["C", 0.0, 0.3333, 0.3352], ["H", 0.1667, 0.6667, 0.3137], ["H", 0.3333, 0.0, 0.3137], ["H", 0.1667, 0.1667, 0.3137], ["H", 0.3333, 0.5, 0.3137], ["H", 0.5, 0.8333, 0.3137], ["H", 0.5, 0.3333, 0.3137], ["H", 0.6667, 0.6667, 0.3137], ["H", 0.8333, 0.0, 0.3137], ["H", 0.6667, 0.1667, 0.3137], ["H", 0.8333, 0.5, 0.3137], ["H", 0.0, 0.8333, 0.3137], ["H", 0.0, 0.3333, 0.3137], ["Si", 0.9974, 0.4971, 0.0004], ["Si", 0.1656, 0.8345, 0.0008], ["Si", 0.0008, 0.9961, 0.0007], ["Si", 0.1691, 0.3331, 0.0006], ["Si", 0.3334, 0.6701, 0.9999], ["Si", 0.3339, 0.17, 0.0003], ["Si", 0.498, 0.4986, 0.9996], ["Si", 0.6635, 0.8305, 0.9986], ["Si", 0.4987, 0.9996, 0.9997], ["Si", 0.6701, 0.3332, 0.0006], ["Si", 0.8367, 0.6682, 0.0017], ["Si", 0.8329, 0.1693, 0.0001], ["C", 0.1649, 0.6658, 0.0119], ["C", 0.3327, 0.002, 0.0124], ["C", 0.1655, 0.1651, 0.0129], ["C", 0.3333, 0.5022, 0.0127], ["C", 0.5001, 0.8338, 0.0128], ["C", 0.5025, 0.3344, 0.0121], ["C", 0.6663, 0.6652, 0.0119], ["C", 0.8329, 0.9998, 0.0106], ["C", 0.6659, 0.1655, 0.0129], ["C", 0.8339, 0.5003, 0.0133], ["C", 0.0009, 0.8333, 0.0144], ["C", 0.0018, 0.333, 0.0126], ["Si", 0.1664, 0.6663, 0.0504], ["Si", 0.3332, 0.0006, 0.0505], ["Si", 0.1663, 0.1661, 0.0508], ["Si", 0.3335, 0.5009, 0.0506], ["Si", 0.5002, 0.8333, 0.0504], ["Si", 0.5007, 0.3337, 0.0505], ["Si", 0.666, 0.6661, 0.0503], ["Si", 0.8329, 0.9999, 0.05], ["Si", 0.6662, 0.1661, 0.0506], ["Si", 0.8334, 0.5001, 0.051], ["Si", 0.0005, 0.8335, 0.0514], ["Si", 0.0006, 0.3333, 0.0506], ["C", 0.1667, 0.5, 0.0631], ["C", 0.3333, 0.8333, 0.0631], ["C", 0.1667, 1.0, 0.0631], ["C", 0.3333, 0.3333, 0.0631], ["C", 0.5, 0.6667, 0.0631], ["C", 0.5, 0.1667, 0.0631], ["C", 0.6667, 0.5, 0.0631], ["C", 0.8333, 0.8333, 0.0631], ["C", 0.6667, 1.0, 0.0631], ["C", 0.8333, 0.3333, 0.0631], ["C", 0.0, 0.6667, 0.0631], ["C", 0.0, 0.1667, 0.0631], ["Si", 0.1667, 0.5, 0.1011], ["Si", 0.3333, 0.8333, 0.1011], ["Si", 0.1667, 1.0, 0.1011], ["Si", 0.3333, 0.3333, 0.1011], ["Si", 0.5, 0.6667, 0.1011], ["Si", 0.5, 0.1667, 0.1011], ["Si", 0.6667, 0.5, 0.1011], ["Si", 0.8333, 0.8333, 0.1011], ["Si", 0.6667, 1.0, 0.1011], ["Si", 0.8333, 0.3333, 0.1011], ["Si", 0.0, 0.6667, 0.1011], ["Si", 0.0, 0.1667, 0.1011], ["C", 0.1667, 0.6667, 0.1137], ["C", 0.3333, 0.0, 0.1137], ["C", 0.1667, 0.1667, 0.1137], ["C", 0.3333, 0.5, 0.1137], ["C", 0.5, 0.8333, 0.1137], ["C", 0.5, 0.3333, 0.1137], ["C", 0.6667, 0.6667, 0.1137], ["C", 0.8333, 0.0, 0.1137], ["C", 0.6667, 0.1667, 0.1137], ["C", 0.8333, 0.5, 0.1137], ["C", 0.0, 0.8333, 0.1137], ["C", 0.0, 0.3333, 0.1137], ["Si", 0.1667, 0.6667, 0.1516], ["Si", 0.3333, 0.0, 0.1516], ["Si", 0.1667, 0.1667, 0.1516], ["Si", 0.3333, 0.5, 0.1516], ["Si", 0.5, 0.8333, 0.1516], ["Si", 0.5, 0.3333, 0.1516], ["Si", 0.6667, 0.6667, 0.1516], ["Si", 0.8333, 0.0, 0.1516], ["Si", 0.6667, 0.1667, 0.1516], ["Si", 0.8333, 0.5, 0.1516], ["Si", 0.0, 0.8333, 0.1516], ["Si", 0.0, 0.3333, 0.1516], ["C", 1.0, 0.5, 0.1641], ["C", 0.1667, 0.8333, 0.1641], ["C", 0.0, 0.0, 0.1641], ["C", 0.1667, 0.3333, 0.1641], ["C", 0.3333, 0.6667, 0.1641], ["C", 0.3333, 0.1667, 0.1641], ["C", 0.5, 0.5, 0.1641], ["C", 0.6667, 0.8333, 0.1641], ["C", 0.5, 1.0, 0.1641], ["C", 0.6667, 0.3333, 0.1641], ["C", 0.8333, 0.6667, 0.1641], ["C", 0.8333, 0.1667, 0.1641], ["Si", 1.0, 0.5, 0.2021], ["Si", 0.1667, 0.8333, 0.2021], ["Si", 0.0, 0.0, 0.2021], ["Si", 0.1667, 0.3333, 0.2021], ["Si", 0.3333, 0.6667, 0.2021], ["Si", 0.3333, 0.1667, 0.2021], ["Si", 0.5, 0.5, 0.2021], ["Si", 0.6667, 0.8333, 0.2021], ["Si", 0.5, 1.0, 0.2021], ["Si", 0.6667, 0.3333, 0.2021], ["Si", 0.8333, 0.6667, 0.2021], ["Si", 0.8333, 0.1667, 0.2021], ["C", 0.1667, 0.6667, 0.2148], ["C", 0.3333, 0.0, 0.2148], ["C", 0.1667, 0.1667, 0.2148], ["C", 0.3333, 0.5, 0.2148], ["C", 0.5, 0.8333, 0.2148], ["C", 0.5, 0.3333, 0.2148], ["C", 0.6667, 0.6667, 0.2148], ["C", 0.8333, 0.0, 0.2148], ["C", 0.6667, 0.1667, 0.2148], ["C", 0.8333, 0.5, 0.2148], ["C", 0.0, 0.8333, 0.2148], ["C", 0.0, 0.3333, 0.2148], ["H", 0.1667, 0.6667, 0.2363], ["H", 0.3333, 0.0, 0.2363], ["H", 0.1667, 0.1667, 0.2363], ["H", 0.3333, 0.5, 0.2363], ["H", 0.5, 0.8333, 0.2363], ["H", 0.5, 0.3333, 0.2363], ["H", 0.6667, 0.6667, 0.2363], ["H", 0.8333, 0.0, 0.2363], ["H", 0.6667, 0.1667, 0.2363], ["H", 0.8333, 0.5, 0.2363], ["H", 0.0, 0.8333, 0.2363], ["H", 0.0, 0.3333, 0.2363], ["N", 0.3655, 0.7559, 0.5881], ["P", 0.612, 0.7851, 0.6841], ["N", 0.9785, 0.8126, 0.925], ["O", 0.6547, 0.3758, 0.7336], ["O", 0.8969, 0.0574, 0.6332], ["O", 0.3273, 0.9652, 0.8521], ["O", 0.7525, 0.8181, 0.7716], ["O", 0.6993, 0.3699, 0.582], ["N", 0.7443, 0.6209, 0.8065], ["O", 0.1422, 0.9658, 0.8223], ["O", 0.3075, 0.7903, 0.6779], ["O", 0.9778, 0.8228, 0.785], ["O", 0.6678, 0.3502, 0.8095], ["P", 0.3278, 0.3327, 0.9532], ["O", 0.9468, 0.039, 0.9102], ["P", 0.984, 0.9144, 0.9022], ["O", 0.8468, 0.5221, 0.6233], ["O", 0.6356, 0.8358, 0.5815], ["P", 0.6193, 0.4535, 0.8036], ["O", 0.7438, 0.941, 0.6861], ["O", 0.1883, 0.3271, 0.9677], ["O", 0.3323, 0.2077, 0.8454], ["O", 0.8604, 0.5924, 0.7107], ["O", 0.5411, 0.0184, 0.5796], ["P", 0.8065, 0.7183, 0.7818], ["P", 0.3403, 0.0208, 0.7798], ["P", 0.3506, 0.3579, 0.5973], ["O", 0.7776, 0.0562, 0.7787], ["O", 0.8325, 0.6416, 0.5809], ["O", 0.8431, 0.8458, 0.8831], ["O", 0.7978, 0.2491, 0.6906], ["P", 0.8481, 0.1566, 0.755], ["Ga", 0.742, 0.5876, 0.6818], ["O", 0.3116, 0.9493, 0.6148], ["Ga", 0.5732, 0.1669, 0.7302], ["O", 0.5972, 0.9502, 0.6217], ["O", 0.7407, 0.1913, 0.7423], ["P", 0.0244, 0.099, 0.652], ["O", 0.1737, 0.6761, 0.6253], ["P", 0.2456, 0.7954, 0.6048], ["N", 0.4699, 0.4849, 0.9649], ["P", 0.8085, 0.9807, 0.8886], ["O", 0.8338, 0.1981, 0.9672], ["Ga", 0.33, 0.8531, 0.949], ["O", 0.6444, 0.8661, 0.814], ["O", 0.8269, 0.074, 0.8663], ["O", 0.3386, 0.6864, 0.9664], ["P", 0.0745, 0.9866, 0.7955], ["O", 0.029, 0.0033, 0.5828], ["P", 0.392, 0.8502, 0.704], ["O", 0.0442, 0.7614, 0.6709], ["P", 0.6493, 0.8823, 0.785], ["O", 0.5402, 0.7395, 0.6581], ["O", 0.0035, 0.965, 0.9677], ["P", 0.8364, 0.509, 0.5945], ["O", 0.8693, 0.6909, 0.9688], ["O", 0.0724, 0.4352, 0.7215], ["O", 0.4771, 0.4225, 0.7938], ["O", 0.8323, 0.335, 0.9248], ["Ga", 0.4946, 0.6611, 0.9502], ["O", 0.8355, 0.1733, 0.5846], ["O", 0.449, 0.1089, 0.7588], ["O", 0.9093, 0.1037, 0.7328], ["P", 0.4871, 0.8193, 0.8986], ["P", 0.8331, 0.3343, 0.9538], ["O", 0.1694, 0.5644, 0.7673], ["Ga", 0.1765, 0.0377, 0.6077], ["O", 0.1272, 0.9671, 0.8869], ["O", 0.6512, 0.8133, 0.9663], ["O", 0.7853, 0.2612, 0.6409], ["O", 0.2097, 0.3569, 0.5834], ["P", 0.8016, 0.5142, 0.7369], ["O", 0.2906, 0.7895, 0.7279], ["P", 0.0046, 0.8265, 0.9555], ["O", 0.2775, 0.8601, 0.7814], ["P", 0.5351, 0.8865, 0.5948], ["O", 0.9885, 0.4706, 0.6666], ["O", 0.0318, 0.8573, 0.6246], ["O", 0.72, 0.4107, 0.6709], ["O", 0.9742, 0.3054, 0.7667], ["O", 0.4847, 0.9945, 0.9675], ["Ga", 0.3348, 0.7451, 0.7618], ["O", 0.4683, 0.8036, 0.8696], ["O", 0.4855, 0.4859, 0.5814], ["O", 0.9709, 0.4705, 0.9675], ["Ga", 0.2844, 0.9333, 0.8869], ["O", 0.3352, 0.201, 0.9675], ["Ga", 0.7838, 0.124, 0.6195], ["O", 0.666, 0.9241, 0.9062], ["O", 0.8069, 0.7099, 0.6527], ["O", 0.6473, 0.6732, 0.6979], ["O", 0.6986, 0.3364, 0.9677], ["O", 0.9929, 0.9564, 0.6678], ["P", 0.0476, 0.4552, 0.7496], ["O", 0.0308, 0.1987, 0.6745], ["O", 0.3685, 0.3953, 0.6255], ["O", 0.918, 0.4961, 0.7527], ["P", 0.8265, 0.3538, 0.6666], ["O", 0.503, 0.7945, 0.7065], ["N", 0.3338, 0.2017, 0.5866], ["P", 0.305, 0.071, 0.8343], ["O", 0.9698, 0.5021, 0.5814], ["O", 0.7859, 0.6269, 0.7549], ["Ga", 0.1326, 0.6593, 0.6619], ["O", 0.4013, 0.0878, 0.8081], ["O", 0.0084, 0.0756, 0.7968], ["Ga", 0.8702, 0.1263, 0.6972], ["O", 0.1622, 0.1442, 0.6366], ["N", 0.3782, 0.8798, 0.9119], ["O", 0.2084, 0.0483, 0.7752], ["N", 0.5281, 0.8406, 0.7643], ["O", 0.4564, 0.6878, 0.9162], ["N", 0.1541, 0.8334, 0.9657], ["P", 0.9687, 0.8157, 0.6522], ["O", 0.314, 0.3191, 0.9243], ["O", 0.142, 0.7908, 0.5817], ["O", 0.4774, 0.0205, 0.7047]]}, "structure_after_r2scan": {"lattice_angstrom": [[9.228, 5.328, 0.0], [-9.228, 5.328, 0.0], [0.0, 0.0, 49.824]], "sites_fractional": [["Si", 0.9967, 0.4994, 0.5486], ["Si", 0.1634, 0.8291, 0.5494], ["Si", 0.0048, 0.003, 0.5512], ["Si", 0.173, 0.3384, 0.5508], ["Si", 0.3384, 0.6801, 0.5509], ["Si", 0.332, 0.1721, 0.5525], ["Si", 0.4998, 0.5002, 0.5492], ["Si", 0.666, 0.8356, 0.5482], ["Si", 0.5065, 0.0078, 0.5472], ["Si", 0.6711, 0.3395, 0.5489], ["Si", 0.8354, 0.6662, 0.5485], ["Si", 0.835, 0.1669, 0.5528], ["C", 0.1677, 0.666, 0.5375], ["C", 0.3324, 0.0021, 0.5394], ["C", 0.1685, 0.1706, 0.5374], ["C", 0.3364, 0.5091, 0.538], ["C", 0.5015, 0.8378, 0.5356], ["C", 0.5008, 0.3336, 0.5375], ["C", 0.6676, 0.6682, 0.5379], ["C", 0.8354, 0.0015, 0.5384], ["C", 0.6727, 0.1738, 0.5371], ["C", 0.8346, 0.5022, 0.5351], ["C", 0.001, 0.8344, 0.5374], ["C", 0.0023, 0.3338, 0.5391], ["Si", 0.1672, 0.666, 0.4994], ["Si", 0.3325, 0.001, 0.5001], ["Si", 0.167, 0.1675, 0.5], ["Si", 0.3335, 0.5021, 0.4998], ["Si", 0.4997, 0.8333, 0.4986], ["Si", 0.4995, 0.3325, 0.4997], ["Si", 0.6668, 0.6667, 0.4995], ["Si", 0.8342, 0.0009, 0.5001], ["Si", 0.6687, 0.1685, 0.4994], ["Si", 0.8333, 0.5, 0.4985], ["Si", 0.0002, 0.8335, 0.4996], ["Si", 0.0002, 0.3324, 0.5002], ["C", 0.1667, 0.5, 0.487], ["C", 0.3333, 0.8333, 0.487], ["C", 0.1667, 1.0, 0.487], ["C", 0.3333, 0.3333, 0.487], ["C", 0.5, 0.6667, 0.487], ["C", 0.5, 0.1667, 0.487], ["C", 0.6667, 0.5, 0.487], ["C", 0.8333, 0.8333, 0.487], ["C", 0.6667, 1.0, 0.487], ["C", 0.8333, 0.3333, 0.487], ["C", 0.0, 0.6667, 0.487], ["C", 0.0, 0.1667, 0.487], ["Si", 0.1667, 0.5, 0.4489], ["Si", 0.3333, 0.8333, 0.4489], ["Si", 0.1667, 1.0, 0.4489], ["Si", 0.3333, 0.3333, 0.4489], ["Si", 0.5, 0.6667, 0.4489], ["Si", 0.5, 0.1667, 0.4489], ["Si", 0.6667, 0.5, 0.4489], ["Si", 0.8333, 0.8333, 0.4489], ["Si", 0.6667, 1.0, 0.4489], ["Si", 0.8333, 0.3333, 0.4489], ["Si", 0.0, 0.6667, 0.4489], ["Si", 0.0, 0.1667, 0.4489], ["C", 0.1667, 0.6667, 0.4363], ["C", 0.3333, 0.0, 0.4363], ["C", 0.1667, 0.1667, 0.4363], ["C", 0.3333, 0.5, 0.4363], ["C", 0.5, 0.8333, 0.4363], ["C", 0.5, 0.3333, 0.4363], ["C", 0.6667, 0.6667, 0.4363], ["C", 0.8333, 0.0, 0.4363], ["C", 0.6667, 0.1667, 0.4363], ["C", 0.8333, 0.5, 0.4363], ["C", 0.0, 0.8333, 0.4363], ["C", 0.0, 0.3333, 0.4363], ["Si", 0.1667, 0.6667, 0.3984], ["Si", 0.3333, 0.0, 0.3984], ["Si", 0.1667, 0.1667, 0.3984], ["Si", 0.3333, 0.5, 0.3984], ["Si", 0.5, 0.8333, 0.3984], ["Si", 0.5, 0.3333, 0.3984], ["Si", 0.6667, 0.6667, 0.3984], ["Si", 0.8333, 0.0, 0.3984], ["Si", 0.6667, 0.1667, 0.3984], ["Si", 0.8333, 0.5, 0.3984], ["Si", 0.0, 0.8333, 0.3984], ["Si", 0.0, 0.3333, 0.3984], ["C", 1.0, 0.5, 0.3859], ["C", 0.1667, 0.8333, 0.3859], ["C", 0.0, 0.0, 0.3859], ["C", 0.1667, 0.3333, 0.3859], ["C", 0.3333, 0.6667, 0.3859], ["C", 0.3333, 0.1667, 0.3859], ["C", 0.5, 0.5, 0.3859], ["C", 0.6667, 0.8333, 0.3859], ["C", 0.5, 1.0, 0.3859], ["C", 0.6667, 0.3333, 0.3859], ["C", 0.8333, 0.6667, 0.3859], ["C", 0.8333, 0.1667, 0.3859], ["Si", 1.0, 0.5, 0.3479], ["Si", 0.1667, 0.8333, 0.3479], ["Si", 0.0, 0.0, 0.3479], ["Si", 0.1667, 0.3333, 0.3479], ["Si", 0.3333, 0.6667, 0.3479], ["Si", 0.3333, 0.1667, 0.3479], ["Si", 0.5, 0.5, 0.3479], ["Si", 0.6667, 0.8333, 0.3479], ["Si", 0.5, 1.0, 0.3479], ["Si", 0.6667, 0.3333, 0.3479], ["Si", 0.8333, 0.6667, 0.3479], ["Si", 0.8333, 0.1667, 0.3479], ["C", 0.1667, 0.6667, 0.3352], ["C", 0.3333, 0.0, 0.3352], ["C", 0.1667, 0.1667, 0.3352], ["C", 0.3333, 0.5, 0.3352], ["C", 0.5, 0.8333, 0.3352], ["C", 0.5, 0.3333, 0.3352], ["C", 0.6667, 0.6667, 0.3352], ["C", 0.8333, 0.0, 0.3352], ["C", 0.6667, 0.1667, 0.3352], ["C", 0.8333, 0.5, 0.3352], ["C", 0.0, 0.8333, 0.3352], ["C", 0.0, 0.3333, 0.3352], ["H", 0.1667, 0.6667, 0.3137], ["H", 0.3333, 0.0, 0.3137], ["H", 0.1667, 0.1667, 0.3137], ["H", 0.3333, 0.5, 0.3137], ["H", 0.5, 0.8333, 0.3137], ["H", 0.5, 0.3333, 0.3137], ["H", 0.6667, 0.6667, 0.3137], ["H", 0.8333, 0.0, 0.3137], ["H", 0.6667, 0.1667, 0.3137], ["H", 0.8333, 0.5, 0.3137], ["H", 0.0, 0.8333, 0.3137], ["H", 0.0, 0.3333, 0.3137], ["Si", 0.9968, 0.4965, 0.0003], ["Si", 0.1649, 0.8339, 0.0004], ["Si", 0.0001, 0.9957, 0.0006], ["Si", 0.1684, 0.3326, 0.0006], ["Si", 0.333, 0.6696, 0.9998], ["Si", 0.3333, 0.1694, 0.0003], ["Si", 0.4974, 0.498, 0.9995], ["Si", 0.6627, 0.8298, 0.9985], ["Si", 0.4976, 0.9987, 0.9995], ["Si", 0.6693, 0.3325, 0.0005], ["Si", 0.8363, 0.6679, 0.0016], ["Si", 0.8322, 0.1686, 1.0], ["C", 0.1644, 0.6655, 0.0118], ["C", 0.3319, 0.0014, 0.0122], ["C", 0.1649, 0.1645, 0.0129], ["C", 0.3327, 0.5018, 0.0127], ["C", 0.4997, 0.8336, 0.0128], ["C", 0.5021, 0.3336, 0.0122], ["C", 0.6662, 0.6647, 0.0119], ["C", 0.8324, 0.9995, 0.0105], ["C", 0.665, 0.1647, 0.0128], ["C", 0.8333, 0.5, 0.0132], ["C", 0.0005, 0.8331, 0.0143], ["C", 0.0014, 0.3325, 0.0126], ["Si", 0.1662, 0.6662, 0.0503], ["Si", 0.333, 0.0005, 0.0503], ["Si", 0.166, 0.1658, 0.0506], ["Si", 0.3333, 0.5009, 0.0504], ["Si", 0.5002, 0.8333, 0.0503], ["Si", 0.5008, 0.3336, 0.0504], ["Si", 0.6659, 0.6659, 0.0502], ["Si", 0.8327, 0.9999, 0.0498], ["Si", 0.6659, 0.1658, 0.0505], ["Si", 0.8332, 0.5, 0.0508], ["Si", 0.0006, 0.8335, 0.0513], ["Si", 0.0006, 0.3332, 0.0505], ["C", 0.1667, 0.5, 0.0631], ["C", 0.3333, 0.8333, 0.0631], ["C", 0.1667, 1.0, 0.0631], ["C", 0.3333, 0.3333, 0.0631], ["C", 0.5, 0.6667, 0.0631], ["C", 0.5, 0.1667, 0.0631], ["C", 0.6667, 0.5, 0.0631], ["C", 0.8333, 0.8333, 0.0631], ["C", 0.6667, 1.0, 0.0631], ["C", 0.8333, 0.3333, 0.0631], ["C", 0.0, 0.6667, 0.0631], ["C", 0.0, 0.1667, 0.0631], ["Si", 0.1667, 0.5, 0.1011], ["Si", 0.3333, 0.8333, 0.1011], ["Si", 0.1667, 1.0, 0.1011], ["Si", 0.3333, 0.3333, 0.1011], ["Si", 0.5, 0.6667, 0.1011], ["Si", 0.5, 0.1667, 0.1011], ["Si", 0.6667, 0.5, 0.1011], ["Si", 0.8333, 0.8333, 0.1011], ["Si", 0.6667, 1.0, 0.1011], ["Si", 0.8333, 0.3333, 0.1011], ["Si", 0.0, 0.6667, 0.1011], ["Si", 0.0, 0.1667, 0.1011], ["C", 0.1667, 0.6667, 0.1137], ["C", 0.3333, 0.0, 0.1137], ["C", 0.1667, 0.1667, 0.1137], ["C", 0.3333, 0.5, 0.1137], ["C", 0.5, 0.8333, 0.1137], ["C", 0.5, 0.3333, 0.1137], ["C", 0.6667, 0.6667, 0.1137], ["C", 0.8333, 0.0, 0.1137], ["C", 0.6667, 0.1667, 0.1137], ["C", 0.8333, 0.5, 0.1137], ["C", 0.0, 0.8333, 0.1137], ["C", 0.0, 0.3333, 0.1137], ["Si", 0.1667, 0.6667, 0.1516], ["Si", 0.3333, 0.0, 0.1516], ["Si", 0.1667, 0.1667, 0.1516], ["Si", 0.3333, 0.5, 0.1516], ["Si", 0.5, 0.8333, 0.1516], ["Si", 0.5, 0.3333, 0.1516], ["Si", 0.6667, 0.6667, 0.1516], ["Si", 0.8333, 0.0, 0.1516], ["Si", 0.6667, 0.1667, 0.1516], ["Si", 0.8333, 0.5, 0.1516], ["Si", 0.0, 0.8333, 0.1516], ["Si", 0.0, 0.3333, 0.1516], ["C", 1.0, 0.5, 0.1641], ["C", 0.1667, 0.8333, 0.1641], ["C", 0.0, 0.0, 0.1641], ["C", 0.1667, 0.3333, 0.1641], ["C", 0.3333, 0.6667, 0.1641], ["C", 0.3333, 0.1667, 0.1641], ["C", 0.5, 0.5, 0.1641], ["C", 0.6667, 0.8333, 0.1641], ["C", 0.5, 1.0, 0.1641], ["C", 0.6667, 0.3333, 0.1641], ["C", 0.8333, 0.6667, 0.1641], ["C", 0.8333, 0.1667, 0.1641], ["Si", 1.0, 0.5, 0.2021], ["Si", 0.1667, 0.8333, 0.2021], ["Si", 0.0, 0.0, 0.2021], ["Si", 0.1667, 0.3333, 0.2021], ["Si", 0.3333, 0.6667, 0.2021], ["Si", 0.3333, 0.1667, 0.2021], ["Si", 0.5, 0.5, 0.2021], ["Si", 0.6667, 0.8333, 0.2021], ["Si", 0.5, 1.0, 0.2021], ["Si", 0.6667, 0.3333, 0.2021], ["Si", 0.8333, 0.6667, 0.2021], ["Si", 0.8333, 0.1667, 0.2021], ["C", 0.1667, 0.6667, 0.2148], ["C", 0.3333, 0.0, 0.2148], ["C", 0.1667, 0.1667, 0.2148], ["C", 0.3333, 0.5, 0.2148], ["C", 0.5, 0.8333, 0.2148], ["C", 0.5, 0.3333, 0.2148], ["C", 0.6667, 0.6667, 0.2148], ["C", 0.8333, 0.0, 0.2148], ["C", 0.6667, 0.1667, 0.2148], ["C", 0.8333, 0.5, 0.2148], ["C", 0.0, 0.8333, 0.2148], ["C", 0.0, 0.3333, 0.2148], ["H", 0.1667, 0.6667, 0.2363], ["H", 0.3333, 0.0, 0.2363], ["H", 0.1667, 0.1667, 0.2363], ["H", 0.3333, 0.5, 0.2363], ["H", 0.5, 0.8333, 0.2363], ["H", 0.5, 0.3333, 0.2363], ["H", 0.6667, 0.6667, 0.2363], ["H", 0.8333, 0.0, 0.2363], ["H", 0.6667, 0.1667, 0.2363], ["H", 0.8333, 0.5, 0.2363], ["H", 0.0, 0.8333, 0.2363], ["H", 0.0, 0.3333, 0.2363], ["N", 0.3629, 0.7485, 0.5872], ["P", 0.6326, 0.7888, 0.6858], ["N", 0.9706, 0.8104, 0.9249], ["O", 0.6255, 0.3201, 0.7307], ["O", 0.8814, 0.0412, 0.6377], ["O", 0.2997, 0.9201, 0.8493], ["O", 0.6917, 0.7483, 0.7708], ["O", 0.698, 0.3668, 0.582], ["N", 0.7038, 0.5612, 0.8064], ["O", 0.1004, 0.893, 0.8198], ["O", 0.3061, 0.7437, 0.6739], ["O", 0.9257, 0.7636, 0.7828], ["O", 0.6219, 0.3021, 0.8228], ["P", 0.3268, 0.3317, 0.9532], ["O", 0.9472, 0.0356, 0.9068], ["P", 0.982, 0.9072, 0.9006], ["O", 0.8478, 0.5163, 0.6232], ["O", 0.632, 0.8281, 0.5811], ["P", 0.5836, 0.3925, 0.8067], ["O", 0.7516, 0.9431, 0.6926], ["O", 0.1877, 0.326, 0.9677], ["O", 0.2825, 0.1481, 0.8388], ["O", 0.836, 0.553, 0.7112], ["O", 0.5402, 0.0119, 0.5795], ["P", 0.754, 0.6552, 0.781], ["P", 0.2842, 0.9653, 0.7746], ["P", 0.3463, 0.3527, 0.5975], ["O", 0.7303, 0.9948, 0.7808], ["O", 0.8318, 0.638, 0.5811], ["O", 0.8415, 0.8353, 0.8815], ["O", 0.7792, 0.2269, 0.6891], ["P", 0.8049, 0.0945, 0.7573], ["Ga", 0.7373, 0.5726, 0.681], ["O", 0.3173, 0.9326, 0.6174], ["Ga", 0.5355, 0.1118, 0.729], ["O", 0.5928, 0.9385, 0.6215], ["O", 0.6972, 0.1161, 0.7407], ["P", 0.0153, 0.0876, 0.6551], ["O", 0.1601, 0.655, 0.6229], ["P", 0.2438, 0.786, 0.605], ["N", 0.4687, 0.4835, 0.9649], ["P", 0.8052, 0.9705, 0.886], ["O", 0.833, 0.1977, 0.9672], ["Ga", 0.3282, 0.8518, 0.9485], ["O", 0.5931, 0.7914, 0.8144], ["O", 0.8169, 0.0578, 0.8631], ["O", 0.3376, 0.6852, 0.9663], ["P", 0.0231, 0.9219, 0.7952], ["O", 0.0178, 0.9994, 0.583], ["P", 0.3757, 0.8023, 0.7013], ["O", 0.0582, 0.755, 0.6702], ["P", 0.5967, 0.8197, 0.7858], ["O", 0.5806, 0.7554, 0.6582], ["O", 0.0024, 0.9643, 0.9676], ["P", 0.8358, 0.5048, 0.5945], ["O", 0.869, 0.6904, 0.9688], ["O", 0.0094, 0.3452, 0.7225], ["O", 0.4567, 0.3471, 0.7894], ["O", 0.8328, 0.3353, 0.9249], ["Ga", 0.493, 0.6589, 0.9502], ["O", 0.8346, 0.1628, 0.585], ["O", 0.3914, 0.0614, 0.754], ["O", 0.8923, 0.0609, 0.7377], ["P", 0.485, 0.8122, 0.8981], ["P", 0.8328, 0.3339, 0.9538], ["O", 0.1314, 0.5023, 0.764], ["Ga", 0.1602, 0.0376, 0.6083], ["O", 0.125, 0.9519, 0.8861], ["O", 0.6491, 0.8108, 0.9664], ["O", 0.7783, 0.2517, 0.6392], ["O", 0.2078, 0.3547, 0.5835], ["P", 0.7643, 0.4624, 0.7356], ["O", 0.2619, 0.7216, 0.7228], ["P", 0.0023, 0.826, 0.9552], ["O", 0.2139, 0.8041, 0.7724], ["P", 0.5319, 0.8787, 0.5944], ["O", 0.9763, 0.4511, 0.6672], ["O", 0.0377, 0.8572, 0.6251], ["O", 0.7086, 0.3954, 0.6688], ["O", 0.9168, 0.2513, 0.7699], ["O", 0.482, 0.9923, 0.9674], ["Ga", 0.2908, 0.6911, 0.7585], ["O", 0.4591, 0.7942, 0.8694], ["O", 0.4822, 0.4792, 0.5817], ["O", 0.9703, 0.4697, 0.9674], ["Ga", 0.2821, 0.9151, 0.8849], ["O", 0.3346, 0.2002, 0.9675], ["Ga", 0.7796, 0.1096, 0.62], ["O", 0.6656, 0.9154, 0.9045], ["O", 0.817, 0.7001, 0.6529], ["O", 0.6637, 0.6716, 0.6989], ["O", 0.698, 0.3358, 0.9676], ["O", 0.9979, 0.946, 0.6694], ["P", 0.9963, 0.3886, 0.7503], ["O", 0.0301, 0.1865, 0.6782], ["O", 0.3633, 0.389, 0.6257], ["O", 0.8811, 0.4446, 0.7519], ["P", 0.8128, 0.3353, 0.6658], ["O", 0.4991, 0.7668, 0.7058], ["N", 0.3249, 0.1935, 0.5872], ["P", 0.2642, 0.0108, 0.8299], ["O", 0.9682, 0.4981, 0.5812], ["O", 0.7328, 0.5594, 0.7548], ["Ga", 0.1234, 0.6333, 0.6596], ["O", 0.3534, 0.0171, 0.8032], ["O", 0.9544, 0.006, 0.8005], ["Ga", 0.8824, 0.1413, 0.7033], ["O", 0.1484, 0.142, 0.6374], ["N", 0.3786, 0.8755, 0.9116], ["O", 0.1531, 0.9971, 0.7739], ["N", 0.4789, 0.7989, 0.7657], ["O", 0.4562, 0.6822, 0.916], ["N", 0.1522, 0.8326, 0.9652], ["P", 0.9771, 0.8092, 0.653], ["O", 0.3122, 0.3176, 0.9243], ["O", 0.1446, 0.7934, 0.5819], ["O", 0.4427, 0.9701, 0.7032]]}, "definitions": "The barrier for holes is the channel's valence edge less the insulator's, and that for electrons is the insulator's conduction edge less the channel's. By our own rule, the glass's valence edge passes over one filled level for every 20 anions, which in oxides usually puts it 0.2 to 0.7 eV under the highest, and with nitrogen can put it further. Its conduction edge passes over up to as many empty levels that are spread over fewer than ten atoms.", "run_times": ["r²SCAN and HSE06 on the channel's crystal (8 atoms): 8 s on 16 vCPUs (Intel Xeon).", "melt, quench and vibrations of the glass with PET-MAD, 6 runs (115 atoms): 1,122 to 2,436 s each on 4 vCPUs (AMD EPYC, Intel Xeon).", "r²SCAN relaxation of the glass in the DFT code, 6 runs (115 atoms): 440 to 986 s each on 16 vCPUs (Intel Xeon).", "levels of the glass in the DFT code, once with HSE06 and twice with dielectric-dependent PBE0, 6 runs (115 atoms): 444 to 763 s each on 16 vCPUs (Intel Xeon).", "melt and quench of the insulator on the channel with PET-MAD, 10 runs (285 atoms): 775 to 1,311 s each on 16 vCPUs (AMD EPYC, Intel Xeon).", "r²SCAN relaxation of the stack in the DFT code, 10 runs (381 atoms): 299 to 1,140 s each on 16 vCPUs (Intel Xeon)."]}